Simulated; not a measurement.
{"formula": "C6H8BaN6O8", "space_group": "P-1", "property": "band gap under pressure", "method": {"name": "r²SCAN+rVV10, from cells of slightly less and more volume with the shape and atoms relaxed, at 0 K", "program": "dft", "known_error": "In our tests of r²SCAN on nine mostly stiff crystals without moments, the gap's dE/d ln V was on average 1.0 eV from the measured one and its dE/dP 7 meV per GPa, though a soft crystal's error per GPa can be many times that."}, "notes": ["Its molecules, chains or layers are only weakly bound to one another, so the modulus, and any slope per GPa, is rough.", "The remaining notes are on the crystal's structure and ground state.", "The gap in r²SCAN+rVV10 is typically 20 to 30% too narrow, by our tests."], "structure": {"cell": {"a": 7.079, "b": 8.578, "c": 9.364, "alpha": 84.45, "beta": 81.58, "gamma": 80.26}, "sites": [["Ba", "2i", 0.1151, 0.2337, 0.5013], ["C", "2i", 0.0578, 0.6924, 0.8119], ["C", "2i", 0.1913, 0.0777, 0.8297], ["C", "2i", 0.2487, 0.517, 0.9714], ["C", "2i", 0.2812, 0.4865, 0.7147], ["C", "2i", 0.3633, 0.887, 0.9901], ["C", "2i", 0.4218, 0.8796, 0.7287], ["O", "2i", 0.0659, 0.1982, 0.8173], ["O", "2i", 0.0712, 0.1896, 0.2007], ["O", "2i", 0.1894, 0.5419, 0.3757], ["O", "2i", 0.2338, 0.9081, 0.4155], ["O", "2i", 0.2942, 0.472, 0.0933], ["O", "2i", 0.3646, 0.4049, 0.6149], ["O", "2i", 0.3959, 0.8334, 0.1131], ["O", "2i", 0.489, 0.1938, 0.375], ["N", "2i", 0.1103, 0.6439, 0.9484], ["N", "2i", 0.1442, 0.6136, 0.6974], ["N", "2i", 0.2265, 0.0153, 0.9671], ["N", "2i", 0.2883, 0.0086, 0.7128], ["N", "2i", 0.3328, 0.4424, 0.8521], ["N", "2i", 0.4612, 0.8232, 0.8676], ["H", "2i", 0.0424, 0.7055, 0.0374], ["H", "2i", 0.1599, 0.0759, 0.0566], ["H", "2i", 0.2275, 0.5384, 0.2715], ["H", "2i", 0.2822, 0.8857, 0.3156], ["H", "2i", 0.3067, 0.5342, 0.4203], ["H", "2i", 0.3388, 0.8632, 0.4716], ["H", "2i", 0.4371, 0.3443, 0.8637], ["H", "2i", 0.4393, 0.2782, 0.1217]], "relaxed_in": "r²SCAN+rVV10", "starting_structure": "a calculated one from the Materials Project"}, "values": {"gap_slope_with_pressure_meV_per_GPa": null, "gap_slope_with_log_volume_eV": null, "least_direct_gap_slope_with_log_volume_eV": 2.76, "hydrostatic_bulk_modulus_GPa": 24.1}, "ground_state": {"method": "r²SCAN+rVV10", "program": "dft", "energy_above_hull_meV_per_atom": 9, "band_gap_eV": 5.02, "magnetic_order": "none"}, "notes_on_the_results": {"notes": ["With 2% less and more volume (steps of 0.02 in ln V), and the shape and atoms relaxed, the pressure changes by +0.50 and −0.47 GPa, which is a bulk modulus of 24.1 GPa. Each 1% of volume changes a by 0.11%, b by 0.74% and c by 0.02%, and the angles too.", "The r²SCAN+rVV10 gap changes by −53 meV when squeezed and by +43 meV when stretched. Those make no single slope, as the top of the valence bands moves to another k-point when squeezed. The squeezed side alone gives a dE/d ln V of 2.66 eV and the stretched side 2.17, and neither counts as a result.", "The least direct gap changes by −57 meV when squeezed and by +53 meV when stretched, so its dE/d ln V is 2.76 eV and its dE/dP is −114.7 meV per GPa."]}, "run_times": {"this_property": ["r²SCAN+rVV10 relaxation in a fixed cell, 11 runs (58 atoms, 72 k-points): from 33 s (1 step) to 2.0 min (8 steps) on 16 vCPUs (AMD EPYC), summing to 13 min.", "r²SCAN+rVV10 single point with band energies, 3 runs (58 atoms, 24 k-points): from 18 s (bands at 39 k-points) to 40 s (bands at 83 k-points) on 16 vCPUs (AMD EPYC), summing to 86 s.", "Together these used 3.9 vCPU-hours."]}}